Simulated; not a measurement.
{"formula": "YIrH6", "space_group": "R-3m", "property": "spin–orbit splittings at the band edges", "method": {"name": "r²SCAN with spin–orbit coupling", "program": "dft", "known_error": "In our tests on 11 semiconductors with no atom heavier than tellurium, r²SCAN's split-off energies were typically 5% under the measured ones (in Carrier and Wei, arXiv:cond-mat/0403409), while its gaps are usually too narrow, and its spin splittings have had only one test against measurement (Sakano et al., arXiv:1205.3005)."}, "notes": ["The bands, and so the gap, were made self-consistent with spin–orbit coupling, with no atom moved.", "The crystal has an inversion, which with time reversal keeps every level twofold, so no band's spins are split.", "Coordinates of k are in the reciprocal axes of the conventional cell.", "The remaining notes are on the crystal's structure and ground state.", "The gap in r²SCAN is typically 20 to 30% too narrow, by our tests.", "With spin–orbit coupling a gap in r²SCAN is usually too narrow, so it needn't be nearer the real one than the gap without."], "structure": {"cell": {"a": 4.45, "c": 11.692}, "sites": [["Y", "3a", 0, 0, 0], ["Ir", "3b", 0, 0, 0.5], ["H", "18h", 0.1563, 0.8437, 0.2452]], "relaxed_in": "r²SCAN", "starting_structure": "a calculated one, made by putting other elements into a structure from the Materials Project or the Crystallography Open Database and relaxing it with the learned potential PET-OMat"}, "values": {"r²SCAN_gap_without_the_coupling_eV": 2.36, "r²SCAN_gap_with_the_coupling_eV": 2.1, "valence_top_at": "Γ", "conduction_bottom_at": "near k = (0, 0.35, 0.47)", "valence_spin_splitting_meV": 0, "valence_spin_splitting_coefficient_α_eV_Å": 0, "conduction_spin_splitting_meV": 0, "conduction_spin_splitting_coefficient_α_eV_Å": 0}, "ground_state": {"method": "r²SCAN", "program": "dft", "energy_above_hull_meV_per_atom": 0, "magnetic_order": "none"}, "notes_on_the_results": {"notes": ["Without the coupling, neither edge is a threefold level that lies clear of the other bands, so no split-off energy is given."]}, "run_times": {"this_property": ["r²SCAN+SOC single point with band energies (8 atoms, 5×5×5 k-mesh, with a search for the band edges over many further k-points): 4 s on 16 vCPUs (AMD EPYC)."]}}